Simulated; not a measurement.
{"formula": "AgAu2F12", "space_group": "P-1", "property": "lattice thermal conductivity", "of": {"temperature_K": 600}, "method": {"name": "the phonons' Boltzmann equation with three-phonon, four-phonon and isotope scattering but none by spins, and wave-like tunnelling between branches, on forces from r²SCAN+rVV10", "program": "The DFT code, phono3py 4.13 and FourPhonon 1.3, with our own scripts for the force constants", "known_error": "In our tests near 300 K, some in PBEsol, crystals that were too anharmonic for this method or had imaginary modes came out at 0.3 to 4 times the measured value."}, "notes": ["Ag and Au are ordered here on sites with like surroundings, over which a real sample may mix them at random. The conductivity is the ordered model's. Scattering by disorder is left out, so the disordered alloy's may be several times lower, above all where it mixes unlike masses.", "The forces are those of the antiferromagnetic state that was calculated, at 0 K. Heat that the spins carry is left out, and so is their scattering of phonons. That scattering would lower the lattice's part, above all where the spins are disordered. In our test at 300 K, MnF₂, MnO and MnTe, and NiO and Fe₂O₃ with a U, came out at 0.7 to 1.4 times their measured conductivities, but Cr₂O₃ at 3.4 times.", "Wavevectors q are in the reciprocal axes of the conventional cell.", "The values leave out spin–orbit coupling.", "The remaining notes are on the crystal's structure and ground state.", "Without a U, the gap in r²SCAN+rVV10 of a compound with moments on an open d shell can be several times too narrow.", "r²SCAN+rVV10 can choose the wrong magnetic order, or give one to a crystal that really has none."], "caution": "Some of these results are doubtful; see the notes after them.", "values": {"conductivity_W_per_m_K": null}, "structure": {"cell": {"a": 5.028, "b": 5.385, "c": 8.363, "alpha": 75.94, "beta": 90.12, "gamma": 68.28}, "sites": [["Ag", "1a", 0, 0, 0], ["Au", "2i", 0.2489, 0.5201, 0.742], ["F", "2i", 0.1484, 0.2532, 0.2817], ["F", "2i", 0.1872, 0.2826, 0.6279], ["F", "2i", 0.2078, 0.2806, 0.9515], ["F", "2i", 0.2981, 0.7523, 0.5477], ["F", "2i", 0.317, 0.755, 0.8698], ["F", "2i", 0.3465, 0.7084, 0.2247]], "relaxed_in": "r²SCAN+rVV10", "starting_structure": "a guess, made by putting other elements into another crystal's structure, and relaxing or resizing it with learned potentials"}, "ground_state": {"method": "r²SCAN+rVV10", "program": "dft", "energy_above_hull_meV_per_atom": 0, "magnetic_order": "antiferromagnetic", "kind_of_order_is_decided_in_this_method": false}, "notes_on_the_results": {"notes": ["The conductivity isn't settled, since at 600 K the calculated widths of its phonons are on average 14.3% of their frequencies, and we trust this perturbation theory only up to 8%. Without four-phonon scattering, whose calculated rates are unsure once they are so high, the mean width would be 5.7%. The fitted force constants give no imaginary phonon.", "Much of the heat would pass by tunnelling between modes, which this method overestimates in a crystal of weakly bound layers, chains or molecules. The solution itself came to 0.61 W/(m K), as a mean over directions. That and the figures below may be far off, and count as no values. In our tests, crystals that were too anharmonic mostly came out at 0.4 to 0.9 times their measured conductivities, but CuI at 4 times. The force constants were fitted to the forces in 70 randomly displaced supercells, with Born charges found by perturbation theory with PBEsol+U, on the crystal as relaxed in that, with a U of 5 eV on Ag.", "By direction, the solution came to 0.59 W/(m K) along a, 0.70 along b and 0.55 along c, and its principal values are 0.49, 0.62 and 0.73. The lowest lies 27° from the normal to a and b. The lowest isn't settled, since much of it is tunnelling between modes, which this method overestimates across weakly bound layers or chains.", "The heat capacity is 2.89 MJ/(m³ K). In displacements as large as classical thermal motion's, the cubic forces are 24% of the harmonic ones. The strongest bonds set that figure, which says little of a loosely held atom. Over all the modes, most of which carry little heat, the phonons' widths are on average 14.3% of their frequencies, and would be 5.7% without four-phonon scattering. Four-phonon collisions make 32% of the scattering of those that carry the heat.", "Half of the heat is carried by phonons below 29 cm⁻¹, and nine tenths below 159, in a spectrum that reaches 665 and whose widest gap runs from 364 to 503. Half is carried by free paths of over 2.2 nm, in modes that hold 1.0% of the heat capacity. Half is carried by phonons that are faster than 1.3 km/s, and half by those that live longer than 1.6 ps. These medians follow whichever modes still carry the heat, so more scattering can raise them.", "By frequency, in steps of 25 cm⁻¹ from zero, the shares of the heat are 42, 31, 7, 3, 3, 2, 4, 1 and 2%, with 5% above 225. By branch, counted from the lowest at each wavevector, the first 6 carry 25, 25, 22, 3, 3 and 1%, and the other 39 together 20%.", "These are the 8 modes with the largest shares of the heat on this mesh of 405 wavevectors, each with its number of equivalent wavevectors, its frequency, speed and lifetime, and their joint share: branch 3 at q = (0, 1/9, 0), ×2, 20 cm⁻¹, 2.6 km/s, 6.5 ps, 3.6%; branch 1 at q = (1/9, 0, 0), ×2, 10 cm⁻¹, 1.6 km/s, 11 ps, 2.5%; branch 3 at q = (0, 0, 1/5), ×2, 22 cm⁻¹, 2.5 km/s, 3.6 ps, 2.2%; branch 2 at q = (0, 1/9, 0), ×2, 10 cm⁻¹, 1.5 km/s, 13 ps, 2.2%; branch 1 at q = (0, 1/9, 0), ×2, 8 cm⁻¹, 1.4 km/s, 10 ps, 1.7%; branch 2 at q = (0, 1/9, 1/5), ×2, 15 cm⁻¹, 1.5 km/s, 7.5 ps, 1.6%; branch 3 at q = (1/9, 1/9, 0), ×2, 20 cm⁻¹, 2.2 km/s, 3.3 ps, 1.4%; branch 1 at q = (0, 0, 1/5), ×2, 10 cm⁻¹, 1.3 km/s, 9.1 ps, 1.4%. The modes nearest Γ also stand for the longer waves that the mesh misses, so their shares, and those of the lowest frequencies, depend on the mesh. The four-phonon rates are sampled at random, so the lifetime and share of a mode that is scattered mostly that way can be far off.", "It would be 30% higher without four-phonon scattering, the same with one isotope of each element, and the same by relaxation times. Tunnelling between modes gives 66% of it, or 0.41 W/(m K), which is left out of the shares of the heat above. Our own correction for the longest sound waves, which phono3py's mesh samples poorly, gives 5% of the conductivity. In grains of 100 nm, whose walls scatter every phonon, it is 0.60 W/(m K), or 98% as much. That includes 0.41 W/(m K) of tunnelling, which was calculated again with the walls' scattering added to the modes' widths. Of the heat in those grains, tunnelling aside, half is carried below 30 cm⁻¹ and nine tenths below 163, and the lowest three branches carry 71%. Tunnelling isn't calculated again for the mean values without four-phonon scattering and with one isotope of each element, but is held at 0.41 W/(m K).", "By the fitted force constants, the lowest optical mode at Γ is 49 cm⁻¹, moving the atoms mostly along b, with 61% of its kinetic energy on Au and 39% on F; and the lowest mode of the waves that double the cell, at q = (0, 0, 1/2), is 20 cm⁻¹, moving the atoms mostly along b, with 52% of its kinetic energy on Au, 30% on F and 18% on Ag. Under 40 cm⁻¹ the fit can be off by tens of cm⁻¹, and can hide a weak instability. A mode can be low because its atoms are heavy, so these shares needn't show which atom is held most loosely.", "At 600 K its phonons are strongly damped. Heat then also shifts their frequencies, which is left out, and can change the value by a third or more.", "A separate calculation of its harmonic spectrum, by frozen waves, found no imaginary mode at its own wavevectors.", "The remaining notes are on the crystal's structure and ground state.", "The magnetic order is undecided, since the lowest states are too close to rank with confidence.", "The gap depends on the order: in r²SCAN+rVV10 and on the same k-points, another state, with a net moment of 1.0 μB per formula unit, has a gap that is 0.06 eV narrower."]}, "run_times": {"this_property": ["Drawing of randomly displaced supercells: 3 s on 4 vCPUs (AMD EPYC).", "r²SCAN+rVV10 single point, 74 runs (spin-polarised): from 29 s (90 atoms, 6 k-points) to 3.0 min (150 atoms, 9 k-points) on 16 vCPUs (AMD EPYC), summing to 76 min.", "PBEsol+U single point, 3 runs (30 atoms, spin-polarised): from 8 s (24 k-points) to 33 s (96 k-points) on 16 vCPUs (AMD EPYC), summing to 51 s.", "PBEsol+U search for the lowest filling of the orbitals (30 atoms, 8 k-points, spin-polarised, light settings): 19 s on 4 vCPUs (AMD EPYC).", "PBEsol+U relaxation, 3 runs (30 atoms, spin-polarised): from 29 s (48 k-points, 2 steps) to 64 s (48 k-points, 13 steps) on 16 vCPUs (AMD EPYC), summing to 2.2 min.", "PBEsol+U single point with band energies, 2 runs (30 atoms, 96 k-points, spin-polarised): 60 s (bands at 68 k-points) and 80 s (bands at 186 k-points) on 16 vCPUs (AMD EPYC).", "PBEsol+U DFPT permittivity and Born charges with their ground state (30 atoms, 96 k-points, further k-points of its own for the field's response, spin-polarised): 5.5 min on 16 vCPUs (AMD EPYC).", "phono3py and FourPhonon, phonon Boltzmann transport with three-phonon scattering and randomly sampled four-phonon processes, after a fit of force constants to given forces (15 atoms, 405 three-phonon q-points): 9.1 min on 16 vCPUs (AMD EPYC).", "Together these used 26 vCPU-hours."]}}